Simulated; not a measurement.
{"series": "Knocking atoms off a monolayer of MoS₂, then modified (S replaced by Cl: 4 in the cell, or 2.9 per nm²), along the normal", "what_changes": "the kicked atoms", "about": "These values are gathered from the members' own records, and the series may have further members that aren't given here. A pair of members is compared in the methods that have both. The methods disagree on it if two put it in opposite orders, each by more than any stated margin, and it's otherwise too close to tell if one is within that margin. Signs are counted likewise. A percentage is null where the mean size is within the margin. Agreement between methods doesn't show that they're right.", "quantities": [{"quantity": "the least kick that takes it off, in eV", "methods_and_checks": ["Molecular dynamics in r²SCAN in VASP, on few k-points, with each threshold found to within 3%. Where surfaces are compared, each has one site, chosen for its few bonds to the host, and beside a foreign atom if any is. It needn't be the easiest site. A group's atoms all get the same velocity, and the threshold for a recoil of just one of them could be quite different. A sample was searched again in other functionals. Three thresholds in r²SCAN were checked against electron-beam damage. A threshold's largest part is the energy to free an atom, which was checked by 24 elements' cohesive energies, without zero-point or spin–orbit terms. In r²SCAN those are a mean of 0.36 eV (6%) off, and the differences between elements 0.51 eV (25%), of which 94% have the right sign. The three thresholds meet the marks that were set beforehand, and those differences miss theirs, of 20%. Neither check has a surface of this sort, so it's unchecked."], "members": [{"member": "Mo from atom 17, with 6 bonds to Cl and S", "note": "MoCl₂S leaves.", "r²SCAN": 11.9}, {"member": "MoCl from atom 17, with 7 bonds to Cl, Mo and S", "note": "MoClS leaves. It probably has to squeeze past another atom.", "r²SCAN": 14.4}, {"member": "MoCl₂ from atom 17, with 8 bonds to Mo and S", "note": "It probably has to squeeze past another atom.", "r²SCAN": 12.8}]}, {"quantity": "the frozen removal energy, in eV", "methods_and_checks": ["In VASP, on few k-points. The energy to take the kicked atoms far away with every atom frozen, theirs and the slab's, as single points on the r²SCAN structure. The slab and the free atoms are each neutral, and each the lowest that a few starting spins led to. The other methods start from r²SCAN's electronic states, and only rVV10 has long-range dispersion. Nothing relaxes, so it's more than a desorption energy. It can't be measured."], "members": [{"member": "Mo from atom 17, with 6 bonds to Cl and S", "r²SCAN": 8.93, "r²SCAN+rVV10": 9.27, "PBEsol": 10.55, "RPBE": 8.49, "HSE06": 8.93}, {"member": "MoCl from atom 17, with 7 bonds to Cl, Mo and S", "r²SCAN": 8.95, "r²SCAN+rVV10": 9.47, "PBEsol": 10.62, "RPBE": 7.87, "HSE06": 8.74}, {"member": "MoCl₂ from atom 17, with 8 bonds to Mo and S", "r²SCAN": 9.84, "r²SCAN+rVV10": 10.52, "PBEsol": 11.46, "RPBE": 8.2, "HSE06": 9.54}], "agreement": {"margin": 0.1, "all methods": {"on_each_member's_sign": {"agree": 3, "disagree": 0}, "on_each_pair's_order": {"agree": 1, "disagree": 2}}, "r²SCAN+rVV10 against r²SCAN": {"on_each_member's_sign": {"agree": 3, "disagree": 0}, "on_each_pair's_order": {"agree": 2, "disagree": 0, "too_close_to_tell": 1}, "mean_difference": 0.513, "mean_absolute_difference_as_percent_of_the_mean_size": 5.6, "mean_absolute_difference_in_changes_between_members_as_percent_of_their_mean_size": 37.4}, "PBEsol against r²SCAN": {"on_each_member's_sign": {"agree": 3, "disagree": 0}, "on_each_pair's_order": {"agree": 2, "disagree": 0, "too_close_to_tell": 1}, "mean_difference": 1.64, "mean_absolute_difference_as_percent_of_the_mean_size": 17.7, "mean_absolute_difference_in_changes_between_members_as_percent_of_their_mean_size": 5.5}, "RPBE against r²SCAN": {"on_each_member's_sign": {"agree": 3, "disagree": 0}, "on_each_pair's_order": {"agree": 1, "disagree": 1, "too_close_to_tell": 1}, "mean_difference": -1.05, "mean_absolute_difference_as_percent_of_the_mean_size": 11.4, "mean_absolute_difference_in_changes_between_members_as_percent_of_their_mean_size": 131.9}, "HSE06 against r²SCAN": {"on_each_member's_sign": {"agree": 3, "disagree": 0}, "on_each_pair's_order": {"agree": 2, "disagree": 0, "too_close_to_tell": 1}, "mean_difference": -0.17, "mean_absolute_difference_as_percent_of_the_mean_size": 1.8, "mean_absolute_difference_in_changes_between_members_as_percent_of_their_mean_size": 33.0}}}]}